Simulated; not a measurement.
{"formula": "LiAl3", "space_group": "Pm-3m", "property": "the elastic constants, and the bulk, shear and Young's moduli", "method": {"name": "small strains, starting from the crystal as relaxed in PBEsol", "program": "our DFT code", "run_in": "PBEsol", "as_run": ["Our DFT code strained the relaxed crystal, in PBEsol."], "in_general": "The cell is strained slightly along each independent direction, its atoms are relaxed, and the elastic constants are read from the stresses, in the ground state's own method and magnetic order. The moduli are Hill's means for a dense polycrystal at 0 K. They say how a perfect crystal gives at first, and nothing of when it yields or breaks. Our DFT code, VASP or ABINIT gives the forces and stresses, and our own scripts fit the constants to them. Outside our DFT code they also relax the atoms, and they correct VASP's stress for its cutoff."}, "notes": ["Our DFT code strained the relaxed crystal, in PBEsol."], "structure": {"cell": {"a": 4.001}, "sites": [["Li", "1a", 0, 0, 0], ["Al", "3c", 0, 0.5, 0.5]], "relaxed_in": "PBEsol", "starting_structure": "a calculated one from the Materials Project"}, "values": {"bulk_modulus_in_GPa": 67, "shear_modulus_in_GPa": 45, "Young's_modulus_in_GPa": 111}, "notes_on_the_results": {"notes": ["Elastic constants in GPa (atoms relaxed under strains of about 2%): C₁₁ = 136, C₁₂ = 32.9, C₄₄ = 41.8.", "A polycrystal, by Hill's mean: bulk modulus 67.4 GPa, shear modulus 45.5 GPa, Young's modulus 111 GPa, Poisson's ratio 0.22."]}, "run_times": {"this_calculation": ["Our DFT code, PBEsol relaxation in a fixed cell for the elastic constants, 2 runs (4 atoms, 18×18×18 k-mesh, 1 step): 3 to 9 s each on 16 vCPUs."]}}